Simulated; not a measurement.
{"property": "capture of carriers at a defect's level", "host": "wurtzite GaN", "formula": "GaN", "space_group": "P6_3mc", "defect": "B on a site of Ga next to Li on a site of Ga", "symbol": "B_Ga–Li_Ga", "level": "(+1/0)", "method": "Every value is calculated by DFT, and not measured, in our plane-wave PAW DFT code. Each is under its method's name: the screened hybrid HSE06; DD-r²SCAN, which is r²SCAN with a share of 1/ε∞ = 0.184 of unscreened exact exchange; the middle-range hybrid HISS; or plain r²SCAN, whose gap is too narrow. The cell has 156 sites, on r²SCAN's lattice, with one mean-value k-point and smooth cutoffs centred on 480 eV (HSE06 and HISS) and 510 eV (DD-r²SCAN and r²SCAN). Each charge's start came from a search of many sites, shapes and spins in r²SCAN and HSE06, on an earlier build. HSE06 relaxed those starts. To find two states that a downhill path joins, one charge's structure is then given the other charge and relaxed. Each method relaxed both states at those spins, and followed each along the line through the minima, with closed shells kept unpolarised. Lower electronic states were searched for at both minima's structures, and not at the other points. The points take a looser SCF tolerance than the default, which moved a test's energy by under 0.2 meV. Where the carrier leaves its orbital on the defect, the difference of the two curves is extended as a straight line. Levels have Kumagai and Oba's correction (Phys. Rev. B 89, 195205), and count from that method's own band edges. The ions beyond the cell are added, as a second vibration that a point charge displaces, to the relaxation energies, Huang–Rhys factors, light, barriers and cross-sections. Cross-sections follow Alkauskas, Yan and Van de Walle (Phys. Rev. B 90, 075202), on each method's anharmonic curves. All take HSE06's electron–phonon coupling with the bands within 26 meV of the edge, uncorrected for the cell's charge, and a point charge's Sommerfeld factor at HSE06's harmonic mean mass. That analysis is by our own code. There is no spin–orbit coupling, dispersion term, vibrational entropy or narrowing of the gap by vibrations.", "lab_check": {"result": "This kind missed most of the marks that were set before it was compared with measurements. Only its levels passed. The figures are HSE06's, mostly for Si, Ge and GaN, and no gate oxide or silicon nitride was checked.", "levels": "Passed in HSE06 and DD-r²SCAN, and missed in the other two. 55 of 57 were found, and missed by 0.13 eV on average (10% of the gap), and by up to 0.67. DD-r²SCAN's missed by 0.13, HISS's by 0.18 and r²SCAN's by 0.28. Differences within a host missed by 0.14 eV, which is 90% of their mean size, though those over 0.2 eV had the right sign in 93% of pairs. The only three in oxides (Ga₂O₃ and ZnO) were all about 0.4 eV too shallow (34 to 71% of their depth). HSE06's gaps of GaN and AlN are 8% too narrow, and the other hybrids' 5 to 16% too wide. Oxides' gaps may be further off.", "relaxation_energies": "Missed. 20 were too large by 0.17 eV on average (53% of the measured mean), as an offset and not a factor, and the other hybrids' were larger still. In GaN about 0.07 eV of that comes from how the measured ones are defined. Changes within a host were good to 28%, and those over 0.1 eV had the right sign in 96% of pairs. Ten phonon energies were 37% too low, largely as they leave out the ions beyond the cell.", "light": "Missed. All 16 energies were too low, by 0.45 eV on average (17%; DD-r²SCAN's missed by 12% and HISS's by 11%) and by up to 1.3 in ZnO, though changes over 0.2 eV within a host all had the right sign. Ten widths in GaN were within 11% on average, but their order was unreliable.", "cross_sections": "Missed badly. 30 of 44 got a value. The 16 that release under three times their relaxation energy were off by a median factor of 10, and by up to 10⁵. The other 14 were off by a median factor of about 6,000, and by up to 10¹⁰ or more, nearly all too low, as were all 7 at attractive centres.", "barriers": "Missed. The cross-sections' own had a value for only 11, which missed by 0.02 eV on average, or as much as their size. Of the 16 classical barriers on the curves, 8 were under 0.1 eV, and the rest were 0.12 to 2.3 eV. So a high barrier or a small cross-section here doesn't show that the real capture is slow."}, "known_error": "A random sample, of 69 levels of 25 defects, was repeated in HSE06 in a cell about twice as large, at one k-point. In gaps over 2 eV the levels moved by 0.3% of the gap on average, the relaxation energies by 1.5% of their mean and the barriers by 5% of theirs. In narrower gaps those were 1.3%, 7% and 27%, the last mostly in a few cases. Cross-sections typically moved under twofold, but at worst by over 10⁵ (in Ge). By the later, fuller set of those repeats, about one in nine distances between the minima, and one in seven Huang–Rhys factors, moved by 10% or more. Searching 26 crossings in all coordinates changed their barriers by about 20% of their mean, and lowered 5 by over 0.1 eV. In a small cell, VASP's HSE06 repeated 172 sums of the two relaxation energies to 0.3% of their mean in the wider gaps, and to 0.5% in the narrower. In one more it ended in another electronic state, and was 55% higher. A barrier that rests on an extended curve is rough. Searching 61 defects again, with three times the random moves, found a lower state at 7 of their 183 stable charges (4%).", "definitions": "Q is the mass-weighted distance along the straight line from the higher charge's minimum (x = 0) to the lower's (x = 1). A charge's relaxation energy is its energy at the other's structure above its own minimum. Its phonon energy is from the cell's curvature along Q about that minimum, and its Huang–Rhys factor counts the phonons in its relaxation. A barrier on the curves is the least classical energy at which the two states meet, with the carrier at its band's edge. Tunnelling or a crossing off the line can make a real activation energy far lower, and a repulsive centre's field adds to it. Marcus's is (released − λ)²/4λ, for the mean relaxation energy λ, where the two are within twofold. A capture is inverted if it releases more than the final charge's relaxation energy. Light's energies are vertical ones, between the level and that band's edge. They're given where they lie in the gap and both charges keep the carrier on the defect, and don't show that it glows. A width is at half height, for a Gaussian. It takes one vibration along the line for all those in the cell, and so is narrower than they would give wherever soft and stiff ones both take part. A cross-section is for direct capture by many phonons alone, into one final structure, and is the coefficient over √(3kT/m), with the density-of-states mass. It leaves out capture through excited or hydrogen-like states, other vibrations, Auger capture and light, so a real one can be far larger. The carrier is taken to be in its band, though many oxides trap holes by themselves. A host's atom between the sites, with an empty site beside it, has sometimes just swung aside by about 1 Å, with its bonds whole. A small v is a vacancy.", "notes_with_values_in_HSE06_unless_they_name_another_method": ["Some of these results are doubtful; see the notes after them."], "band_gap_eV": {"HSE06": 3.21, "DD-r²SCAN": 3.69, "HISS": 4.06, "r²SCAN": 2.36}, "level_above_valence_band_eV": {"HSE06": 0.29, "DD-r²SCAN": 0.58, "HISS": 0.69, "r²SCAN": -0.08}, "distance_between_the_minima_u½Å": {"HSE06": 1.76, "DD-r²SCAN": 1.81, "HISS": 1.91, "r²SCAN": 0.79}, "longest_move_of_an_atom_Å": {"HSE06": 0.2, "DD-r²SCAN": 0.21, "HISS": 0.23, "r²SCAN": 0.09}, "part_of_each_relaxation_energy_from_ions_beyond_the_cell_eV": 0.14, "states": [{"charge": 1, "net_spin_μB": 1, "structure_in_HSE06": "One B lies on a 4-fold site of Ga, with 4 N at 1.57 to 1.60 Å. One Li lies on a 4-fold site of Ga, with 3 N at 1.89 to 2.26 Å. Those two atoms are 3.34 Å apart. Of the host's other atoms, these have drawn together: N–N from 3.18 to 1.57 Å. Of the host's other atoms, these have drawn apart: Ga–N from 1.95 to 3.04 Å.", "relaxation_is_a_rough_one_from_an_extended_curve_in": "HSE06, DD-r²SCAN and r²SCAN", "relaxation_energy_eV": {"HSE06": 0.52, "DD-r²SCAN": 0.62, "HISS": 0.78, "r²SCAN": 0.21}, "phonon_energy_meV": {"HSE06": 35, "DD-r²SCAN": 36, "HISS": 38, "r²SCAN": 29}, "Huang_Rhys_factor": {"HSE06": 12.0, "DD-r²SCAN": 15.0, "HISS": 18.0, "r²SCAN": 3.9}}, {"charge": 0, "net_spin_μB": 0, "structure_in_HSE06": "One B lies on a 4-fold site of Ga, with 4 N at 1.56 to 1.60 Å. One Li lies on a 4-fold site of Ga, with 3 N at 1.93 to 1.95 Å. Those two atoms are 3.40 Å apart. Of the host's other atoms, these have drawn together: N–N from 3.18 to 1.56 Å. Of the host's other atoms, these have drawn apart: Ga–N from 1.95 to 3.02 Å.", "relaxation_energy_eV": {"HSE06": 0.77, "DD-r²SCAN": 0.82, "HISS": 0.92, "r²SCAN": 0.27}, "phonon_energy_meV": {"HSE06": 44, "DD-r²SCAN": 44, "HISS": 46, "r²SCAN": 42}, "Huang_Rhys_factor": {"HSE06": 16.0, "DD-r²SCAN": 17.0, "HISS": 19.0, "r²SCAN": 4.7}}], "electron_capture": {"reaction": "B_Ga–Li_Ga(+1) + e⁻ → B_Ga–Li_Ga(0)", "centre": "attractive", "energy_released_eV": {"HSE06": 2.92, "DD-r²SCAN": 3.11, "HISS": 3.36, "r²SCAN": 2.44}, "barrier_rests_on_an_extended_curve_in": "r²SCAN", "barrier_on_the_curves_eV": {"r²SCAN": "2.0 to over 2.5, by where the extension begins"}, "Marcus's_barrier_eV": {"HSE06": 2.0, "DD-r²SCAN": 2.0, "HISS": 1.86, "r²SCAN": "over 2.5"}, "emitted_light_eV": {"HSE06": 2.15, "DD-r²SCAN": 2.3, "HISS": 2.45, "r²SCAN": 2.17}, "its_width_at_0_K_eV": {"HSE06": 0.47, "DD-r²SCAN": 0.48, "HISS": 0.5, "r²SCAN": 0.34}, "doubts_on_the_cross_section": "In HSE06 the capture releases over three times its relaxation energy, where one vibration gives far too little, and other routes usually take over. An attractive centre often captures much faster through its hydrogen-like states.", "direct_multiphonon_cross_section_at_300_K_cm²": {"HSE06": "under 1e-24", "DD-r²SCAN": "under 1e-24", "HISS": "under 1e-24"}, "in_HSE06": {"coupling_eV_per_u½Å": 0.018, "coupling_taken_at": "B_Ga–Li_Ga(+1)", "Sommerfeld_factor_at_300_K": 7.4}}, "hole_capture": {"reaction": "B_Ga–Li_Ga(0) + h⁺ → B_Ga–Li_Ga(+1)", "centre": "neutral", "energy_released_eV": {"HSE06": 0.29, "DD-r²SCAN": 0.58, "HISS": 0.69, "r²SCAN": -0.08}, "barrier_rests_on_an_extended_curve_in": "HSE06 and DD-r²SCAN", "barrier_on_the_curves_eV": {"HSE06": 0.03, "DD-r²SCAN": 0.0, "HISS": 0.0}, "Marcus's_barrier_eV": {"HSE06": 0.05, "DD-r²SCAN": 0.01, "HISS": 0.01, "r²SCAN": 0.1}, "absorbed_light_that_frees_the_carrier_eV": {"HSE06": 1.06, "DD-r²SCAN": 1.4, "HISS": 1.61, "r²SCAN": 0.2}, "direct_multiphonon_cross_section_at_300_K_cm²": {"HSE06": 7.3e-16, "DD-r²SCAN": 2.3e-15, "HISS": 2.1e-15, "r²SCAN": 5.4e-18}, "its_range_among_the_hybrids_in_decades": 0.5, "in_HSE06": {"coupling_eV_per_u½Å": 0.014, "coupling_taken_at": "B_Ga–Li_Ga(+1)", "Sommerfeld_factor_at_300_K": 1.0, "coefficient_at_300_K_cm³_per_s": 7.4e-09, "cross_section_cm²": {"150 K": 9.8e-16, "450 K": 6.3e-16}, "its_activation_energy_near_300_K_eV": -0.01}}, "agreement_between_methods": {"the_level_lies": {"in the gap's lower half": "HSE06, DD-r²SCAN and HISS", "outside the gap": "r²SCAN"}, "the_lower_barrier_on_the_curves_is": {"the hole's": "HSE06, DD-r²SCAN and HISS"}, "the_electron's_capture_is": {"inverted": "HSE06, DD-r²SCAN, HISS and r²SCAN"}, "the_hole's_capture_is": {"not inverted": "HSE06, DD-r²SCAN, HISS and r²SCAN"}, "range_of_λ_among_the_hybrids_as_percent_of_its_mean": 28}, "atoms_in_HSE06": {"orbital_that_takes_the_carrier": "By Löwdin's projections at x = 0.5 and one k-point, which can make like atoms differ, it has 58% on N7 (mostly p) and 6% on N8 (mostly p), and 7% on the half of the atoms that is furthest from the defect.", "bonds_and_near_distances_that_change_most_Å_from_+1_to_0": ["N7–Li1 2.264 → 1.949", "N7–Ga1 1.945 → 1.876", "N7–Ga2 1.953 → 1.892", "Ga3–N7 1.951 → 1.892", "N5–Li1 1.886 → 1.933", "N6–Li1 1.905 → 1.951"], "columns": "atom | place at x = 0, in Å from the defect's middle | move to x = 1, in Å | moments at x = 0 and 1, in μB | Bader charges likewise", "nearest_atoms": ["B1 | -0.81 -1.46 0.10 | 0.00 0.00 0.01 | 0.00 0.00 | 2.20 2.20", "Li1 | 0.81 1.46 -0.10 | 0.07 0.04 0.18 | 0.02 0.00 | 0.88 0.87", "N1 | -1.40 -0.22 -0.68 | -0.01 -0.02 0.00 | 0.00 0.00 | -1.28 -1.27", "N2 | 0.45 -2.19 -0.52 | 0.00 0.00 0.00 | 0.00 0.00 | -1.83 -1.83", "N3 | -2.19 -1.57 -0.68 | -0.01 -0.01 0.00 | 0.00 0.00 | -1.28 -1.28", "N4 | -0.89 -1.42 1.70 | 0.00 0.00 0.00 | 0.00 0.00 | -1.81 -1.82", "N5 | 2.30 0.42 -0.62 | 0.01 0.00 -0.03 | 0.03 0.00 | -1.75 -1.74", "N6 | 0.65 3.28 -0.63 | 0.01 0.01 -0.03 | 0.03 0.00 | -1.75 -1.75", "N7 | 0.66 1.37 2.16 | -0.01 0.00 -0.14 | 0.68 0.00 | -1.31 -1.74", "Ga1 | -0.97 0.39 2.52 | 0.08 0.06 -0.01 | 0.02 0.00 | 1.68 1.68", "Ga2 | 0.66 3.28 2.59 | 0.00 -0.10 -0.02 | 0.02 0.00 | 1.70 1.69", "Ga3 | 2.31 0.43 2.60 | -0.09 0.05 -0.02 | 0.02 0.00 | 1.70 1.69", "N8 | -0.94 0.43 4.49 | -0.01 -0.01 0.02 | 0.05 0.00 | -1.66 -1.68"]}, "curves_in_HSE06": {"columns": "x | Q in u½Å | the cell's energy in eV above its own minimum, of B_Ga–Li_Ga(+1) | of B_Ga–Li_Ga(0). Brackets mark a point that the curve leaves out, as one charge's electrons are changing their state there or before it, and a dash one that wasn't obtained.", "points": ["-2.42 | -4.25 | 2.591 | 5.756", "-1.76 | -3.09 | 1.393 | 3.994", "-1.15 | -2.01 | 0.598 | 2.562", "-0.57 | -1.00 | 0.147 | 1.447", "0.00 | 0.00 | 0.000 | 0.627", "0.25 | 0.44 | 0.027 | 0.364", "0.50 | 0.88 | 0.104 | 0.167", "0.75 | 1.32 | 0.217 | 0.043", "1.00 | 1.76 | (0.327) | 0.000", "1.45 | 2.55 | (0.523) | 0.159", "1.87 | 3.28 | – | 0.630", "2.26 | 3.97 | – | 1.437", "2.64 | 4.63 | – | 2.646"]}, "host_crystal": {"primitive_cell_Å": ["3.1839 0.0000 0.0000", "-1.5920 2.7574 0.0000", "0.0000 0.0000 5.1846"], "supercell_matrix": [[3, -1, 1], [-2, -3, 2], [1, -2, -2]], "nearest_image_Å": 12.6, "means_over_directions_in_r²SCAN": {"optical_permittivity": 5.43, "static_permittivity": 9.95, "mean_longitudinal_optical_phonon_meV": 91}, "masses_of_one_band_and_valley_in_HSE06": {"electron": {"density_of_states": 0.2, "harmonic_mean": 0.2}, "hole": {"density_of_states": 1.4, "harmonic_mean": 0.51}}}, "notes_on_the_results": {"notes_with_values_in_HSE06_unless_they_name_another_method": ["This B_Ga–Li_Ga(+1) lies 0.24 eV above the lowest that was found at that charge, and so is metastable. The level between the two charges' lowest states is at 0.53 eV from the valence band's edge.", "The search for starts, in HSE06 or r²SCAN, met a state well under its own lowest B_Ga–Li_Ga(+1), at this charge or another, in which the host had rearranged further or another defect had formed. That state wasn't taken as a start.", "The search for starts, in HSE06 or r²SCAN, met a state a little under its own lowest B_Ga–Li_Ga(0), at this charge or another, in which the host had rearranged further or another defect had formed. That state wasn't taken as a start.", "In r²SCAN the search's lowest B_Ga–Li_Ga(0) had a net spin of 2 μB, but that method's values here are at HSE06's spin.", "In r²SCAN the level lies outside the gap, so one of the two charges would give up its carrier to a band."]}, "run_times": ["HSE06 relaxation and search for lower electronic states in our DFT code, 4 runs (156 atoms): 20 to 35 s each on one H100.", "HSE06 in our DFT code: both charges' relaxations, the points of both curves, and the searches for lower electronic states (156 atoms): 161 s on one H100.", "HSE06 relaxation of the perfect supercell, and band edges in the primitive cell, in our DFT code (156 atoms): 19 s on one H200.", "HSE06 electron–phonon couplings with the band edges in our DFT code (156 atoms): 121 s on one H100.", "DD-r²SCAN in our DFT code: both charges' relaxations, the points of both curves, and the searches for lower electronic states (156 atoms): 263 s on one H100.", "DD-r²SCAN relaxation of the perfect supercell, and band edges in the primitive cell, in our DFT code (156 atoms): 17 s on one H200.", "HISS in our DFT code: both charges' relaxations, the points of both curves, and the searches for lower electronic states (156 atoms): 227 s on one H100.", "HISS relaxation of the perfect supercell, and band edges in the primitive cell, in our DFT code (156 atoms): 28 s on one H200.", "r²SCAN in our DFT code: both charges' relaxations, the points of both curves, and the searches for lower electronic states (156 atoms): 960 s on 32 vCPUs (AMD EPYC 9755).", "r²SCAN relaxation of the perfect supercell, and band edges in the primitive cell, in our DFT code (156 atoms): 12 s on one H200."]}